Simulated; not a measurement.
{"formula": "MnCo3Ge2", "space_group": "P-3m1", "property": "electric field gradients and quadrupole couplings", "method": {"name": "r²SCAN", "program": "dft", "known_error": "In our tests on 74 crystals, none a known magnet or with a U, 83 quadrupole couplings lay typically 10% from the measured ones, but small ones can be far off, and in four salts with nearly degenerate d orbitals Fe's Mössbauer splittings were mostly 1.6 to 3 times too large."}, "notes": ["The gradients are for atoms at rest. Vzz is the tensor's principal value of largest size. A coupling is the size of eQVzz/h, for the isotope's tabulated quadrupole moment Q (Stone, IAEA, INDC(NDS)-0833, 2021). A site's number counts its element's sites in the structure's order.", "The gradients are those of the magnetic state, whose order, uneven filling of the orbitals or slight distortion can give a site a gradient or an asymmetry that the structure's symmetry forbids. Where it makes a site's atoms differ, the largest is given. An NQR line leaves out the hyperfine field of that order, which would split it.", "The remaining notes are on the crystal's structure and ground state.", "r²SCAN puts the magnetic metals Cr, Fe and Co too low in energy beside many of their compounds, so one that has been made can seem unstable, most of all where that element is among its competing phases.", "r²SCAN can give a metal moments that are too large, or that the real one lacks, and can choose the wrong order."], "caution": "Some of these results are doubtful; see the notes after them.", "structure": {"cell": {"a": 4.023, "c": 10.052}, "sites": [["Mn", "2d", "1/3", "2/3", 0.1664], ["Co", "2c", 0, 0, 0.2531], ["Co", "2d", "1/3", "2/3", 0.4207], ["Co", "2d", "1/3", "2/3", 0.9203], ["Ge", "1a", 0, 0, 0], ["Ge", "1b", 0, 0, 0.5], ["Ge", "2d", "1/3", "2/3", 0.6815]], "relaxed_in": "r²SCAN", "starting_structure": "a calculated one from the Alexandria database"}, "values": {"sites": {"Mn": {"Vzz_1e21_V_per_m2": -0.01}, "Co1": {"Vzz_1e21_V_per_m2": 1.48, "asymmetry": 0.0, "Vzz_axis": "along c (towards a neighbouring Ge)", "isotope": "59Co", "quadrupole_coupling_size_MHz": 15.0, "highest_NQR_line_MHz": 3.22}, "Co2": {"Vzz_1e21_V_per_m2": -0.73, "asymmetry": 0.0, "Vzz_axis": "along c (along its bonds to Ge and Mn)", "isotope": "59Co", "quadrupole_coupling_size_MHz": 7.39, "highest_NQR_line_MHz": 1.58}, "Co3": {"Vzz_1e21_V_per_m2": 0.37, "asymmetry": 0.0, "Vzz_axis": "along c (along its bonds to Ge and Mn)", "isotope": "59Co", "quadrupole_coupling_size_MHz": 3.78, "highest_NQR_line_MHz": 0.81}, "Ge1": {"Vzz_1e21_V_per_m2": 3.26, "asymmetry": 0.0, "isotope": "73Ge", "quadrupole_coupling_size_MHz": 15.4, "highest_NQR_line_MHz": 2.57}, "Ge2": {"Vzz_1e21_V_per_m2": 2.35, "asymmetry": 0.0, "isotope": "73Ge", "quadrupole_coupling_size_MHz": 11.1, "highest_NQR_line_MHz": 1.86}, "Ge3": {"Vzz_1e21_V_per_m2": 2.86, "asymmetry": 0.0, "isotope": "73Ge", "quadrupole_coupling_size_MHz": 13.6, "highest_NQR_line_MHz": 2.26}}}, "ground_state": {"method": "r²SCAN", "program": "dft", "energy_above_hull_meV_per_atom": 52, "magnetic_order": "ferromagnetic"}, "notes_on_the_results": {"notes": ["At Co3, a coarser mesh of k-points changes the gradient by 8%.", "By Löwdin's projections, Co1's d orbitals hold 7.98 electrons, and dxy + dx²−y² − (dxz + dyz)/2 − dz² is 0.00, with z along the axis of Vzz; Co2's d orbitals hold 8.02 electrons, and dxy + dx²−y² − (dxz + dyz)/2 − dz² is +0.01, with z along the axis of Vzz; Co3's d orbitals hold 7.97 electrons, and dxy + dx²−y² − (dxz + dyz)/2 − dz² is +0.01, with z along the axis of Vzz. These counts move charge from anions to cations, so they compare only between sites with like neighbours, and to about 0.03 electron. A positive imbalance makes Vzz more positive, but uneven p orbitals, which aren't counted, often outweigh it.", "At Mn, Ge1, Ge2 and Ge3, a coarser mesh of k-points may change the gradient by up to a quarter, or by 0.04 × 10²¹ V/m² where it is small.", "At Mn the asymmetry comes out as 0.00, and 55Mn's coupling and highest NQR line as 0.062 and 0.018 MHz. Only Vzz is given as a value, and it shows only that the gradient is near zero, since in a metal so small a one may be mostly the k-mesh's noise."]}, "run_times": {"this_property": ["r²SCAN single point with electric field gradients, 2 runs (12 atoms, spin-polarised): 34 s (576 k-points) and 51 s (1,701 k-points) on 16 vCPUs (AMD EPYC).", "r²SCAN single point (12 atoms, 576 k-points, spin-polarised): 29 s on 16 vCPUs (AMD EPYC).", "Together these used 30 vCPU-minutes."]}}